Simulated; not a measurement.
{"formula": "MgAu6In", "space_group": "Amm2", "property": "relaxed structure and formation energy", "method": {"name": "r²SCAN", "program": "dft", "known_error": "On alloys and other crystals with few anions or none in our tests, it missed measured formation enthalpies by 0.05 eV per atom and volumes by 1.5% on average. Its competing phases and elements may have used any of our builds. Put on one zero, their energies agreed within 0.13 meV per atom in nine of ten, but about one magnetic run in fifty ended in another state."}, "notes": ["A learned potential took the relaxation's first steps, and DFT finished it. No distortion of lower symmetry was looked for, except any that an order of spins or orbitals brings, so the crystal may be unstable against one.", "The values with spin–orbit coupling rest on a further run, with no atom moved. All the others leave it out.", "The hull is built from a list of measured and predicted phases of these elements, in the same method. Most of those were relaxed by a learned potential and then loosely by DFT, which in a few left the potential's cell as it was.", "In our tests the cohesive energies of 22 transition metals missed by 0.4 eV per atom on average, and a compound carries its elements' errors in proportion.", "The states at the Fermi level are averaged over about 0.1 eV.", "A label such as Au1 counts that element's sites, in the structure's order.", "The formation energy is relative to hcp Mg, fcc Au and tetragonal In."], "structure": {"cell": {"a": 4.813, "b": 5.827, "c": 10.175}, "sites": [["Mg", "2a", 0, 0, 0], ["Au", "2a", 0, 0, 0.499], ["Au", "2b", 0.5, 0, 0.1643], ["Au", "4d", 0, 0.2492, 0.2501], ["Au", "4e", 0.5, 0.247, 0.9174], ["In", "2b", 0.5, 0, 0.666]], "relaxed_in": "r²SCAN", "before_relaxation": {"source": "a calculated one from the Alexandria database", "space_group": "Amm2", "cell": {"a": 4.834, "b": 6.156, "c": 9.912}, "sites": [["Mg", "2a", 0, 0, 0], ["Au", "2a", 0, 0, 0.4993], ["Au", "2b", 0.5, 0, 0.1735], ["Au", "4d", 0, 0.2481, 0.2506], ["Au", "4e", 0.5, 0.2448, 0.9252], ["In", "2b", 0.5, 0, 0.6742]]}}, "values": {"formation_energy_eV_per_atom": -0.263, "energy_above_hull_meV_per_atom": 16, "cohesive_energy_eV_per_atom": 3.34, "band_gap_eV": 0.0, "states_at_fermi_level_per_eV_per_atom": 0.3, "unenhanced_sommerfeld_coefficient_mJ_per_K2_per_mol_of_atoms": 0.7, "density_g_per_cm3": 15.37, "volume_Å3_per_atom": 17.84, "magnetic_order": "none", "formation_energy_with_spin_orbit_eV_per_atom": -0.266, "band_gap_with_spin_orbit_eV": 0.0, "states_at_fermi_level_with_spin_orbit_per_eV_per_atom": 0.3, "dimensions_of_bonding": 3, "is_polar": false, "nearest_neighbours_Å": {"Au–Au": 2.88, "Au–In": 2.91, "Mg–Au": 2.91}, "neighbours": {"Mg": "12 Au (2 at 2.91 and 10 at 2.93 Å) [anticuboctahedron]", "Au1": "2 Mg at 2.91 Å, 8 Au (2 at 2.92 and 6 at 2.94 Å) and 2 In at 2.95 Å [anticuboctahedron]", "Au2": "8 Au (2 at 2.90, 4 at 2.94 and 2 at 2.97 Å), 2 In at 2.91 Å and 2 Mg at 2.93 Å [anticuboctahedron]", "Au3": "8 Au at 2.90 to 2.95 Å, 2 Mg at 2.93 Å and 2 In at 2.94 Å [anticuboctahedron]", "Au4": "8 Au at 2.88 to 2.97 Å, 2 In at 2.93 and 2.94 Å and 2 Mg at 2.93 Å [anticuboctahedron]", "In": "12 Au at 2.91 to 2.95 Å [anticuboctahedron]"}, "lowest_mixture_of_other_formulas": [{"formula": "Mg2Au9", "space_group": "C2/m", "share_of_atoms": 0.625, "formation_energy_eV_per_atom": -0.304, "structure_is_by_analogy": true}, {"formula": "AuIn", "space_group": "Cmcm", "share_of_atoms": 0.25, "formation_energy_eV_per_atom": -0.28, "structure_is_from": "our own calculations"}, {"formula": "MgAu10", "space_group": "C2/m", "share_of_atoms": 0.125, "formation_energy_eV_per_atom": -0.155, "structure_is_by_analogy": true}], "energy_above_that_mixture_meV_per_atom": 16}, "notes_on_the_results": {"notes": ["The crystal's structure is within 0.1 Å of space group P-6m2.", "No lower state came from starting with parallel spins."]}, "run_times": {"relaxation_and_ground_state": ["The learned potential PET-MAD, first guess at the structure, which DFT may not use (8 atoms): 16 s on 4 vCPUs (AMD EPYC).", "r²SCAN single point, 4 runs (8 atoms): from 13 s (252 k-points, light settings) to 21 s (252 k-points, spin-polarised, light settings) on 4 vCPUs (AMD EPYC), summing to 68 s.", "r²SCAN relaxation, 3 runs (8 atoms): from 13 s (256 k-points, 5 steps) to 25 s (640 k-points, 6 steps) on 16 vCPUs (AMD EPYC), summing to 56 s.", "r²SCAN single point with band energies (8 atoms, 336 k-points, bands at 266 k-points): 18 s on 16 vCPUs (AMD EPYC).", "r²SCAN single point with density of states (8 atoms, 150 k-points, 1,200-point k-mesh for the density of states): 20 s on 16 vCPUs (AMD EPYC).", "r²SCAN+SOC single point with density of states (8 atoms, 150 k-points, 1,200-point k-mesh for the density of states): 33 s on 16 vCPUs (AMD EPYC).", "Together these used 39 vCPU-minutes."]}}